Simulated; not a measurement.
{"formula": "Rb3AgBe2F8", "space_group": "P-3m1", "property": "band gap", "method": {"name": "HSE06, without phonons or spin–orbit coupling, but for the values that name the coupling", "program": "dft"}, "structure": {"cell": {"a": 5.814, "c": 7.544}, "sites": [["Rb", "1a", 0, 0, 0], ["Rb", "2d", "1/3", "2/3", 0.3324], ["Ag", "1b", 0, 0, 0.5], ["Be", "2d", "1/3", "2/3", 0.7775], ["F", "2d", "1/3", "2/3", 0.9773], ["F", "6i", 0.1886, 0.8114, 0.6996]], "relaxed_in": "r²SCAN", "starting_structure": "a calculated one, made by putting other elements into a structure from the Materials Project or the Crystallography Open Database and relaxing it with the learned potential PET-OMat"}, "values": {"band_gap_eV": 5.89, "gap_type": "indirect, but nearly direct", "valence_top_at": "M", "conduction_bottom_at": "Γ", "least_direct_gap_eV": 5.91, "least_direct_gap_at": "Γ", "band_gap_with_spin_orbit_eV": 5.82}, "ground_state": {"method": "r²SCAN", "program": "dft", "energy_above_hull_meV_per_atom": 11, "band_gap_eV": 4.37, "magnetic_order": "none"}, "notes_on_the_results": {"notes": ["The gap with spin–orbit coupling is HSE06's, less the 0.07 eV that the coupling takes from the gap in r²SCAN on this structure."], "on_the_method": {"known_error": "In our tests on ten ionic halides to which it gave 4 to 6 eV, HSE06 was 1.1 to 2.6 eV narrower than the measured band gap."}}, "run_times": {"this_property": ["HSE06 single point with band energies (14 atoms, 36 k-points, bands at 3 k-points): 22 s on 16 vCPUs (Intel Xeon).", "r²SCAN+SOC single point with band energies (14 atoms, 48 k-points, with a search for the band edges over many further k-points): 15 s on 16 vCPUs (Intel Xeon).", "Together these used 9.9 vCPU-minutes.", "Of these, the runs added for a study of the band edges with spin–orbit coupling (methods run: r²SCAN+SOC) used 4.0 vCPU-minutes.", "A calculation may also rest on runs that weren't added for it."]}}